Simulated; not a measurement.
{"formula": "Sr3Ca7Zn4", "space_group": "C2/m", "property": "Bader charges", "method": {"name": "r²SCAN, with Bader's analysis of the density", "program": "our DFT code", "known_error": "In our tests on over 100 crystals, our DFT code's and VASP's mean charges of an element differed by 0.01 e in the median, and by about 0.3 e at most, in perchlorates, where our DFT code's match a calculation with all the electrons."}, "notes": ["Sites are numbered by element in the order of the structure's list, and are given only where an element's atoms differ by 0.05 e or more.", "A Bader charge is not an oxidation state: in a salt it's usually smaller, and in an alloy it also counts how the atoms share the space.", "Our own script averages the atoms' charges, and gives any maximum of the density on a bond between two like atoms of a non-metal or metalloid to those atoms."], "caution": "Some of these results are doubtful; see the notes after them.", "values": {"mean_charges_e": null}, "structure": {"cell": {"a": 20.652, "b": 4.138, "c": 13.447, "beta": 120.24}, "sites": [["Sr", "2a", 0, 0, 0], ["Sr", "4i", 0.3022, 0, 0.3045], ["Ca", "2c", 0, 0, 0.5], ["Ca", "4i", 0.16, 0, 0.4034], ["Ca", "4i", 0.3172, 0, 0.9773], ["Ca", "4i", 0.4886, 0, 0.2512], ["Zn", "4i", 0.1362, 0, 0.8191], ["Zn", "4i", 0.3643, 0, 0.7858]], "relaxed_in": "r²SCAN", "starting_structure": "a calculated one from the Alexandria database"}, "ground_state": {"method": "r²SCAN", "program": "our DFT code", "energy_above_hull_meV_per_atom": 58, "magnetic_order": "ferromagnetic", "kind_of_order_is_decided_in_this_method": false}, "notes_on_the_results": {"notes": ["A run for this analysis departs from the ground state's: a moment differs by 0.89 μB. So one of the two isn't converged, or they are in different states. For that reason its figures, which follow, don't count as the crystal's values.", "Bader charges, in e, as each element's mean: Sr +1.18, Ca +0.92 and Zn −2.50.", "Where an element's atoms differ, their charges by site are: Sr1 +1.23, Sr2 +1.16, Ca1 +0.68, Ca2 +0.81, Ca3 +1.16, Ca4 +0.92, Zn1 −2.69 and Zn2 −2.32.", "The atoms' regions have mean volumes, in Å³, of: Sr 26.3, Ca 25.3 and Zn 60.0.", "The remaining notes are on the crystal's structure and ground state.", "The magnetic order is undecided, since the lowest states are too close to rank with confidence. DFT often gives a metal weak moments that the real one lacks, so this one's may not be real."]}, "run_times": {"this_property": ["Our DFT code, r²SCAN single point with Bader charges, 2 runs (14 atoms, 192 k-points, spin-polarised): 2.9 to 3.3 min each on 16 vCPUs (Intel Xeon)."]}}